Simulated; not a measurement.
{"formula": "Ti3O3N2", "space_group": "Cm", "property": "point defect", "of": {"defect": "N vacancy", "site": ["N", "2a", 0.8192, 0, 0.0599]}, "method": {"name": "r²SCAN supercell at one k-point, searched from several starting structures in PBEsol, corrected for its size, and set against HSE06's band edges", "program": "VASP 6.6.1, with our DFT code for the band edges and the permittivity, and pydefect 0.10.1 for the correction", "known_error": "Seven anion vacancies' levels were 0.6 eV from measured ones on average; formation energies were 0.5 eV off for Schottky and Frenkel pairs, nearly all in halides, and a like calculation of neutral oxygen vacancies was 0.8 eV off."}, "notes": ["In such a compound of Ti, HSE06's gap may be too wide as well as too narrow, and the levels' depths err with it. The edges' error also passes into the formation energies of charged states, and of those with a shallow or localised carrier.", "The remaining notes are on the crystal's structure and ground state.", "The gap in r²SCAN is typically 20 to 30% too narrow, by our tests."], "caution": "Some of these results are doubtful; see the notes after them.", "structure": {"cell": {"a": 9.812, "b": 3.777, "c": 9.899, "beta": 90.57}, "sites": [["Ti", "2a", 0, 0, 0], ["Ti", "2a", 0.0079, 0, 0.3932], ["Ti", "2a", 0.0652, 0, 0.6951], ["Ti", "2a", 0.675, 0, 0.1936], ["Ti", "2a", 0.7204, 0, 0.4966], ["Ti", "2a", 0.73, 0, 0.8882], ["O", "2a", 0.1121, 0, 0.1842], ["O", "2a", 0.5503, 0, 0.0184], ["O", "2a", 0.6155, 0, 0.6898], ["O", "2a", 0.8186, 0, 0.3256], ["O", "2a", 0.909, 0, 0.8215], ["O", "2a", 0.9099, 0, 0.559], ["N", "2a", 0.1694, 0, 0.8663], ["N", "2a", 0.1708, 0, 0.5209], ["N", "2a", 0.5591, 0, 0.3649], ["N", "2a", 0.8192, 0, 0.0599]], "relaxed_in": "r²SCAN", "starting_structure": "a calculated one from the Alexandria database"}, "values": {"host_band_gap_eV": 2.98, "stable_charges": [3, 2, 1], "further_charges_may_be_stable": true, "transition_levels": [{"charges": "+3/+2", "above_valence_band_eV": 2.86, "below_conduction_band_eV": 0.12, "kind": "shallow donor"}, {"charges": "+2/+1", "above_valence_band_eV": null, "below_conduction_band_eV": null}], "formation_energy_with_fermi_level_at_valence_band_top_eV": {"+3": -4.58, "+2": -1.73, "+1": null}, "formation_energy_with_fermi_level_in_mid_gap_eV": -0.12, "growth_for_these_energies": {"chemical_potentials_from_elements_at_0_K_eV": {"N": 0.0}, "in_equilibrium_with": ["the phases into which the crystal would decompose, in its place"]}}, "ground_state": {"method": "r²SCAN", "program": "our DFT code", "energy_above_hull_meV_per_atom": 36, "magnetic_order": "none"}, "notes_on_the_results": {"notes": ["Charges from +3 to +1 were calculated, in a supercell of 80 atoms whose images lie 9.8 Å apart. There, at one mean-value k-point, away from Γ, VASP relaxed seven defect structures with PBEsol, and then, with r²SCAN, the best at each charge that the defect held. A relaxation stops, often at its first step in the second functional, once it is predicted to gain under 4 meV more in the first or 8 meV in the second, and that gain is counted. One that runs out of steps may have up to 50 meV left. The size correction (after Kumagai and Oba) uses a static permittivity of 26 to 57 by axis. Of three sites it is on the one that is lowest at a charge of +3, by 0.39 and 0.57 eV in PBEsol. Its other charges were started only there, and on another site its levels may differ. Of the four sites that N has, only three were calculated.", "Aligned by the mean electrostatic potential, HSE06's valence-band top lies 0.41 eV below r²SCAN's, and its conduction-band bottom 0.51 eV above r²SCAN's, whose gap is 2.06 eV with the supercell's settings. Unless it is said below, a deep level stays put while those edges move, so its depth changes by that edge's shift.", "The level (+3/+2) is shallow: no deeper state of its electron was found by a search that began in PBEsol, and a hydrogen-like model with a calculated band mass of 1.3 free-electron masses binds it by roughly 0.12 eV. The level (+2/+1) isn't settled: at a charge of +1, its electron might trap itself in so polar a crystal, and no distortion that would trap it was calculated. It isn't known whether the defect can turn negative.", "At a charge of +3, its 3 nearest Ti (at first 1.88 to 1.95 Å away) move about 0.3 Å outwards.", "By these energies the crystal can't form from N₂ and O₂ at 1000 K and 1 bar (−1.03 eV for N and −1.10 eV for O), so, of the growths that its competing phases allow, the one that needs the least of those gases is taken, whether or not it is the best. These energies put the crystal 36 meV per atom above its competing phases of other formulas, so it is taken as level with them, which narrows the chemical potentials' range or fixes them.", "With the Fermi level at the conduction-band bottom, O on N's site and a distant vacancy of O together cost 0.9 eV less, so there this vacancy may turn into such a pair. A separate search, for the crystal's doping limits, found this defect lower, with a formation energy at the valence-band top of −2.19 eV at a charge of +2, though perhaps on another site. So a stable charge or a level may be missing or wrong here. Whether a charge more negative than +1 is stable isn't known, since that turns on an energy that this method can't give.", "These numbers aren't settled, and are only for information. With the Fermi level at the valence-band top, the formation energy came out at 1.20 eV or less at a charge of +1 and 4.16 eV or less at 0. A bound isn't a run's energy, but that of the next charge with a weakly bound carrier added.", "With the Fermi level less than 1.53 eV above the valence-band top its energy is below zero, so it would form until it had pushed the Fermi level back.", "The remaining notes are on the crystal's structure and ground state.", "Another structure of this formula, one from the Materials Project in space group Cm too but with its atoms arranged differently, lies 26 meV per atom below the crystal."]}, "run_times": {"this_property": ["Our DFT code, r²SCAN single point (16 atoms, 48 k-points): 12 s on 4 vCPUs (AMD EPYC).", "Our DFT code, HSE06 single point with band energies (16 atoms, 60 k-points, bands at 4 k-points): 2.1 min on 16 vCPUs (AMD EPYC).", "Our DFT code, r²SCAN single point with band energies (16 atoms, 108 k-points, bands at 4 k-points): 21 s on 4 vCPUs (AMD EPYC).", "Our DFT code, r²SCAN DFPT Γ-point phonons, permittivity and Born charges with their ground state (16 atoms, 80 k-points, further k-points of its own for the field's response): 61 s on 16 vCPUs (AMD EPYC).", "pydefect, finite-size charge corrections, 12 runs: 2 to 4 s each on 4 vCPUs, summing to 30 s.", "Its runs, timed or not, include those on the perfect crystal, and any on an element, but not those behind its hull of competing phases."]}}